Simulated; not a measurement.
{"formula": "C15H9NO3", "space_group": "P-1", "property": "orbital make-up of the electronic states", "method": {"name": "r²SCAN+rVV10, with Löwdin's projections of the states", "program": "our DFT code", "known_error": "In our tests on 61 crystals, our DFT code and VASP agreed within 0.05 eV on a centre and 1 point on a share nine times in ten, but another choice of orbitals often changes a share by 10 to 60% of itself, and typically moves a centre by 0.1 eV, or by 0.3 for an early metal's d and 0.7 for a metal's p."}, "notes": ["Our DFT code projects the states on free atoms' orbitals, made orthogonal by Löwdin's method, and our own script averages over energy, so counts and shares are approximate.", "A shell's centre is the mean energy of the middle 80% of its filled states, over all its element's atoms, and its marks are the means around their 10% and 90% points. Its count includes its share of the bonds, so a formally empty shell has one too.", "Energies are from the valence-band top, and states are counted down to −12 eV. A shell may have gaps between its marks, so its centre is a mean and needn't be a level. Weight in a distant band can pull a mark far out, and the centre too.", "The shares of the highest filled and the lowest empty state are means over any states that are degenerate with them. Those within 0.3 eV can differ, since a flatter band nearby can outweigh that state.", "The rest of the states lies in shells that aren't named, such as most elements' outer s, or in no orbital, as between the atoms.", "The remaining notes are on the crystal's structure and ground state.", "In a crystal of molecules, the gap in r²SCAN+rVV10 was typically 35 to 45% narrower than by G₀W₀ in our tests."], "caution": "Some of these results are doubtful; see the notes after them.", "structure": {"cell": {"a": 6.621, "b": 8.628, "c": 9.923, "alpha": 111.6, "beta": 99.77, "gamma": 92.56}, "sites": [["C", "2i", 0.1214, 0.2947, 0.0329], ["C", "2i", 0.17, 0.3431, 0.1928], ["C", "2i", 0.1846, 0.2213, 0.257], ["C", "2i", 0.1963, 0.5137, 0.2858], ["C", "2i", 0.2141, 0.8093, 0.3367], ["C", "2i", 0.2246, 0.2627, 0.4084], ["C", "2i", 0.2347, 0.5515, 0.4356], ["C", "2i", 0.2504, 0.4334, 0.5008], ["C", "2i", 0.2561, 0.8488, 0.5024], ["C", "2i", 0.2897, 0.5295, 0.659], ["C", "2i", 0.2955, 0.7019, 0.6816], ["C", "2i", 0.3168, 0.4845, 0.7816], ["C", "2i", 0.3243, 0.829, 0.8204], ["C", "2i", 0.3479, 0.6115, 0.9214], ["C", "2i", 0.3509, 0.7803, 0.9402], ["H", "2i", 0.0759, 0.8658, 0.3098], ["H", "2i", 0.0997, 0.3992, 0.9951], ["H", "2i", 0.1563, 0.0911, 0.1807], ["H", "2i", 0.234, 0.167, 0.455], ["H", "2i", 0.3116, 0.3533, 0.7678], ["H", "2i", 0.318, 0.9586, 0.8341], ["H", "2i", 0.3458, 0.8724, 0.3161], ["H", "2i", 0.3669, 0.5803, 0.0186], ["H", "2i", 0.3703, 0.8758, 0.0506], ["O", "2i", 0.1021, 0.1507, 0.9422], ["O", "2i", 0.1844, 0.637, 0.2329], ["O", "2i", 0.2832, 0.9945, 0.5894], ["N", "2i", 0.2619, 0.7139, 0.5427]], "relaxed_in": "r²SCAN+rVV10", "starting_structure": "a measured one from the Crystallography Open Database"}, "values": {"filled_shells": {"C 2p": {"electrons_per_atom": 2.6, "centre_eV": -5.28, "lower_mark_eV": -9.5, "upper_mark_eV": -1.1}, "H 1s": {"electrons_per_atom": 0.7, "centre_eV": -5.97, "lower_mark_eV": -9.7, "upper_mark_eV": -3.0}, "O 2p": {"electrons_per_atom": 4.5, "centre_eV": -4.2, "lower_mark_eV": -7.9, "upper_mark_eV": -0.8}, "N 2p": {"electrons_per_atom": 3.0, "centre_eV": -6.41, "lower_mark_eV": -10.6, "upper_mark_eV": -1.4}}, "shares_within_0.3_eV_of_the_valence_band_top_percent": {"C 2p": 67, "O 2p": 19, "N 2p": 11, "H 1s": 2, "the rest": 1}, "shares_within_0.3_eV_of_the_conduction_band_bottom_percent": {"C 2p": 76, "O 2p": 18, "H 1s": 1, "N 2p": 1, "the rest": 3}, "shares_of_the_highest_filled_state_percent": {"C 2p": 64, "O 2p": 21, "N 2p": 13, "H 1s": 2, "the rest": 1}, "shares_of_the_lowest_empty_state_percent": {"C 2p": 76, "O 2p": 19, "H 1s": 1, "N 2p": 1, "the rest": 4}}, "ground_state": {"method": "r²SCAN+rVV10", "program": "our DFT code", "energy_above_hull_meV_per_atom": 245, "magnetic_order": "none"}, "notes_on_the_results": {"notes": ["What a shell has below the lowest energy that is counted, as in the 2s bands of N, O and F, is left out, so its count can be short. That limit may run through a band here, so the marks and centres of N 2p may depend on it.", "The remaining notes are on the crystal's structure and ground state.", "Its volume ends 5% smaller than in the measured structure from which it began. The calculation leaves out thermal and zero-point expansion."]}, "run_times": {"this_property": ["Our DFT code, r²SCAN+rVV10 single point with density of states (56 atoms, 48 k-points, 378-point k-mesh for the density of states): 83 s on 16 vCPUs (AMD EPYC)."]}}